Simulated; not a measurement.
{"formula": "Rb3Li2NpCl9", "space_group": "P-3m1", "property": "magnetic ground state among collinear orders", "method": {"name": "r²SCAN+rVV10", "program": "dft", "known_error": "On compounds of Ce, Yb and the actinides in our tests, it told rightly whether a magnet has a net moment or is an antiferromagnet in 29 of 41, and gave moments to 30 of 43 that have no magnetic order."}, "notes": ["The moments are spins alone, and a site's is that within a sphere whose radius is about 0.4 of its atom's shortest bond.", "The values with spin–orbit coupling rest on a further run, with no atom moved and the spins started along c. All the others leave it out. A small change in an actinide's spin doesn't show that the coupling matters little.", "A partly filled 5f shell has several states in r²SCAN, and a calculation can end in one that is up to 0.1 eV per atom above the lowest, with another gap and another ranking of the magnetic orders.", "The moments on neptunium are the spins alone, without the orbital moment, which opposes the spin and is usually as large or larger. The real moments on neptunium, and their order, may be quite different, or they may vanish.", "r²SCAN puts the filled 5f levels of neptunium too high and the empty ones too low, so the real gap may be much wider than r²SCAN's, as it was by 1.5 to 2 eV in our tests of three dioxides.", "With spin–orbit coupling a gap in r²SCAN+rVV10 is usually too narrow, so it needn't be nearer the real one than the gap without."], "caution": "Some of these results are doubtful; see the notes after them.", "structure": {"cell": {"a": 7.203, "c": 9.03}, "sites": [["Rb", "1a", 0, 0, 0], ["Rb", "2d", "1/3", "2/3", 0.2897], ["Li", "2d", "1/3", "2/3", 0.8845], ["Np", "1b", 0, 0, 0.5], ["Cl", "3e", 0.5, 0, 0], ["Cl", "6i", 0.1695, 0.8305, 0.6662]], "relaxed_in": "r²SCAN+rVV10", "starting_structure": "a calculated one from the Alexandria database"}, "values": {"magnetic_order": "ferromagnetic", "kind_of_order_is_decided_in_this_method": false, "net_moment_μB_per_formula_unit": 3.0, "magnetisation_T": 0.086, "site_moments_μB": {"Np": 2.85}, "with_spin_orbit": {"sizes_of_spin_moments_μB": {"Np": 2.7}, "net_spin_moment_μB_per_formula_unit": 2.87}, "without_it_on_the_same_k_points": {"sizes_of_spin_moments_μB": {"Np": 2.85}, "net_spin_moment_μB_per_formula_unit": 3.0}, "list_of_orders": [{"order": "spins opposed in 2/3 of the Np–Np pairs at 7.20 Å and none at 9.03 Å", "energy_meV_per_magnetic_atom": -0.2}, {"order": "spins opposed in 2/3 of the Np–Np pairs at 7.20 Å and all at 9.03 Å", "energy_meV_per_magnetic_atom": -0.1}, {"order": "parallel spins", "energy_meV_per_magnetic_atom": 0}, {"order": "spins opposed in none of the Np–Np pairs at 7.20 Å and all at 9.03 Å", "energy_meV_per_magnetic_atom": 0.0}]}, "ground_state": {"method": "r²SCAN+rVV10", "program": "dft", "energy_above_hull_meV_per_atom": 19}, "notes_on_the_results": {"notes": ["By their coarse meshes of k-points, the list's energies can be several meV off.", "The magnetic order is undecided, since the lowest states are too close to rank with confidence. One of them has opposed spins and no net moment, and the values are for another. The spins lie 7.2 Å or more apart and hardly couple, so they would be paramagnetic at all but the lowest temperatures.", "No state is clearly lower than this one, of those found from five collinear starts. The list's distances and energies, per Np, are from rougher runs with fewer k-points, on the structure relaxed from parallel spins. With the full k-points, and relaxed only where that promised a gain, the best other state lies 0.1 meV per Np lower. That is so slight that parallel spins are shown by convention. The gap depends on the order: in r²SCAN+rVV10 and on the same k-points, another state, with opposed spins and no net moment, has a gap that is 0.10 eV wider. The list leaves out the state without moments, which lies at +2435."]}}